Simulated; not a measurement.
{"formula": "GeS", "space_group": "Pnma", "property": "relaxed structure and ground state", "method": {"name": "r²SCAN", "program": "VASP 6.6.1", "in_general": "The crystal is relaxed with density functional theory in VASP, a plane-wave PAW code, using r²SCAN, a meta-GGA functional, with spin. DFT starts from a learned potential's guess (PET-MAD or PET-OMat) where that lies near the starting structure, and from the starting structure too where the guess goes far. A few collinear magnetic orders are tried wherever a moment survives, and the relaxation keeps the starting symmetry unless such an order lowers it. All this is at 0 K, for perfectly ordered crystals, without zero-point energy, spin–orbit coupling, a Hubbard U or long-range dispersion forces. VASP gives the energies, forces and stresses, and our own optimiser moves the atoms and the cell, with the stress corrected for the finite cutoff."}, "values": {"volume_Å3_per_atom": 22.11, "density_g_per_cm3": 3.93, "formation_energy_eV_per_atom": -0.258, "cohesive_energy_eV_per_atom": 3.66, "band_gap_eV": 1.37, "least_direct_gap_eV": 1.37, "magnetic_order": "none"}, "structure": {"cell": {"a": 10.818, "b": 3.588, "c": 4.557}, "sites": [["Ge", "4c", 0.1277, 0.25, 0.1389], ["S", "4c", 0.3446, 0.25, 0.9893]], "relaxed_in": "r²SCAN", "starting_structure": "a measured one from the Crystallography Open Database", "before_relaxation": {"space_group": "Pnma", "cell": {"a": 10.47, "b": 3.641, "c": 4.297}, "sites": [["Ge", "4c", 0.122, 0.25, 0.127], ["S", "4c", 0.3491, 0.25, 0.9989]]}}, "measured": ["Measured at an unlisted temperature: a = 10.470 Å, b = 3.641 Å and c = 4.297 Å (Bissert and Hesse, Acta Crystallographica B 34, 1322, 1978; COD 2107064). The relaxed volume is 8.0% larger. In the measured cell, the relaxed fractional coordinates put every atom within 0.08 Å of its measured place."], "notes_on_the_results": {"notes": ["Relaxed GeS: space group Pnma, 8 atoms in the primitive cell, 22.11 Å³ per atom, 3.93 g/cm³", "Neighbours: Ge has 3 S (2 at 2.42 and 1 at 2.44 Å) [GeS₃ trigonal pyramid]. S has 3 Ge (2 at 2.42 and 1 at 2.44 Å). The shortest Ge–Ge distance is 3.53 Å.", "The strongest bonds, judged by their lengths, form layers, and the shortest contact between those is Ge–S at 3.50 Å.", "Formation energy: −0.258 eV per atom, from Ge (space group Fd-3m) and orthorhombic S₈ (space group Fddd).", "Cohesive energy: 3.66 eV per atom, from free atoms. The elements' own are Ge 3.87, S 2.93. These all leave out spin–orbit coupling, which usually lowers a free atom's energy more than a bound one's, and so would probably lower the crystal's cohesive energy by up to about 0.07 eV per atom.", "Magnetism: no moments survive from a start with parallel spins.", "Band gap (r²SCAN): 1.37 eV, direct, at Γ."]}, "run_times": {"this_calculation": ["VASP, r²SCAN single point (8 atoms, 24 k-points, spin-polarised, light settings): 61 s on 4 vCPUs (AMD EPYC).", "The learned potential PET-OMat, finite-difference Hessian to precondition DFT's relaxation, 2 runs (8 atoms): 8 to 12 s each on 4 vCPUs (AMD EPYC).", "VASP, r²SCAN relaxation (8 atoms, 24 k-points, 4 steps): 4.4 min on 4 vCPUs (AMD EPYC).", "VASP, r²SCAN relaxation (8 atoms, 120 k-points, 6 steps): 3.8 min on 16 vCPUs (AMD EPYC).", "VASP, r²SCAN single point with band energies (8 atoms, 60 k-points, bands at 120 k-points): 4.1 min on 4 vCPUs (AMD EPYC).", "Together these used 1.7 vCPU-hours."]}}